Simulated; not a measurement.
{"formula": "C12H8N2O4Se", "space_group": "C2/c", "property": "Bader charges", "method": {"name": "r²SCAN+rVV10, with Bader's analysis of the density", "program": "our DFT code", "known_error": "In our tests on over 100 crystals, our DFT code's and VASP's mean charges of an element differed by 0.01 e in the median, and by about 0.3 e at most, in perchlorates, where our DFT code's match a calculation with all the electrons."}, "notes": ["Sites are numbered by element in the order of the structure's list, and are given only where an element's atoms differ by 0.05 e or more.", "A Bader charge is not an oxidation state: in a salt it's usually smaller, and in an alloy it also counts how the atoms share the space.", "Our own script averages the atoms' charges, and gives any maximum of the density on a bond between two like atoms of a non-metal or metalloid to those atoms."], "caution": "The crystal's structure or ground state is in some doubt; see the notes after the results.", "values": {"mean_charges_e": {"C": 0.01, "H": 0.11, "O": -0.5, "N": 0.34, "Se": 0.39}, "charges_of_unlike_sites_e": {"C1": 0.24, "C2": 0.01, "C3": 0.02, "C4": -0.25, "C5": 0.01, "C6": 0.0}, "mean_basin_volumes_Å3": {"C": 10.6, "H": 5.9, "O": 15.4, "N": 7.1, "Se": 27.6}}, "structure": {"cell": {"a": 7.058, "b": 14.089, "c": 11.348, "beta": 99.61}, "sites": [["C", "8f", 0.0881, 0.1538, 0.01], ["C", "8f", 0.1494, 0.1784, 0.1291], ["C", "8f", 0.1507, 0.0719, 0.9603], ["C", "8f", 0.1624, 0.4648, 0.8478], ["C", "8f", 0.2223, 0.4874, 0.968], ["C", "8f", 0.2272, 0.3821, 0.7992], ["H", "8f", 0.0991, 0.2432, 0.1646], ["H", "8f", 0.1016, 0.0559, 0.8669], ["H", "8f", 0.1698, 0.449, 0.5053], ["H", "8f", 0.1819, 0.3643, 0.7059], ["O", "8f", 0.0754, 0.2948, 0.525], ["O", "8f", 0.1339, 0.184, 0.6588], ["N", "8f", 0.0489, 0.2148, 0.5631], ["Se", "4e", 0, 0.4475, 0.25]], "relaxed_in": "r²SCAN+rVV10", "starting_structure": "a measured one from the Crystallography Open Database"}, "ground_state": {"method": "r²SCAN+rVV10", "program": "our DFT code", "energy_above_hull_meV_per_atom": 483, "magnetic_order": "none"}, "notes_on_the_results": {"notes": ["The remaining notes are on the crystal's structure and ground state.", "In our tests on crystals of molecules, so narrow a gap in r²SCAN+rVV10 was typically 25 to 40% narrower than HSE06's, which may itself be too narrow."]}, "run_times": {"this_property": ["Our DFT code, r²SCAN+rVV10 single point with Bader charges (54 atoms, 80 k-points): 39 s on 16 vCPUs (AMD EPYC)."]}}